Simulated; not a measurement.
{"formula": "Er3AmS6", "space_group": "P2_1/m", "property": "orbital make-up of the electronic states", "method": {"name": "r²SCAN, with Löwdin's projections of the states", "program": "our DFT code", "known_error": "In our tests on 61 crystals, our DFT code and VASP agreed within 0.05 eV on a centre and 1 point on a share nine times in ten, but another choice of orbitals often changes a share by 10 to 60% of itself, and typically moves a centre by 0.1 eV, or by 0.3 for an early metal's d and 0.7 for a metal's p."}, "notes": ["Our DFT code projects the states on free atoms' orbitals, made orthogonal by Löwdin's method, and our own script averages over energy, so counts and shares are approximate.", "A shell's centre is the mean energy of the middle 80% of its filled states, over all its element's atoms, and its marks are the means around their 10% and 90% points. Its count includes its share of the bonds, so a formally empty shell has one too.", "In reality the 5f states of Am are much changed by spin–orbit coupling and by correlation, which are left out, so their figures are only a rough guide.", "The shares of the highest filled and the lowest empty state are means over any states that are degenerate with them. Those within 0.3 eV can differ, since a flatter band nearby can outweigh that state.", "The rest of the states lies in shells that aren't named, such as most elements' outer s, or in no orbital, as between the atoms. Most metals' empty p shells aren't projected on, so their neighbours' counts and shares take in part of that weight.", "The d shells of Er and Am are wide enough to take in part of the neighbours' states, so their weight in the filled states can be too high.", "The remaining notes are on the crystal's structure and ground state.", "Nearly all the compounds of Am from which the hull is built are copies of like elements' compounds, so a missing competing phase is likelier than usual.", "Er is calculated as trivalent, with its 4f electrons held in the core, so their moment and levels are left out. Its PAW file is pslibrary's, regenerated with an added f projector that was set by agreement with VASP.", "A partly filled 5f shell has several states in r²SCAN, and a calculation can end in one that is up to 0.1 eV per atom above the lowest, with another gap and another ranking of the magnetic orders. In our tests against measurement, r²SCAN bound trivalent americium too weakly, by about 0.8 eV for each Am atom, and tetravalent by 0.4. So it can make americium divalent where it really isn't.", "The ground state's moments on americium are the spins alone, without the orbital moments that spin–orbit coupling brings. In trivalent americium, the usual kind, the orbital moment cancels the spin, so americium may really have no moment.", "r²SCAN puts the filled 5f levels of americium too high and the empty ones too low, so the real gap may be much wider than r²SCAN's.", "r²SCAN can choose the wrong magnetic order, or give one to a crystal that really has none."], "caution": "The crystal's structure or ground state is in some doubt; see the notes after the results.", "structure": {"cell": {"a": 11.005, "b": 3.94, "c": 11.179, "beta": 108.77}, "sites": [["Er", "2e", 0.0613, 0.25, 0.1664], ["Er", "2e", 0.3404, 0.25, 0.9157], ["Er", "2e", 0.8215, 0.25, 0.4968], ["Am", "2e", 0.451, 0.25, 0.3116], ["S", "2e", 0.0224, 0.25, 0.3877], ["S", "2e", 0.1041, 0.25, 0.9388], ["S", "2e", 0.3803, 0.25, 0.5391], ["S", "2e", 0.5815, 0.25, 0.9045], ["S", "2e", 0.6968, 0.25, 0.2487], ["S", "2e", 0.7627, 0.25, 0.7259]], "relaxed_in": "r²SCAN", "starting_structure": "a guess, made by putting other elements into another crystal's structure, with its cell estimated from like compounds, by learned potentials and a fit to DFT's volumes"}, "values": {"filled_shells": {"Er 5d": {"electrons_per_atom": 1.8, "centre_eV": null, "lower_mark_eV": null, "upper_mark_eV": -1.4}, "Am 6d": {"electrons_per_atom": 1.9, "centre_eV": null, "lower_mark_eV": null, "upper_mark_eV": -1.3}, "Am 5f": {"electrons_per_atom": 6.4, "centre_eV": -0.9, "lower_mark_eV": -1.9, "upper_mark_eV": -0.4}, "S 3p": {"electrons_per_atom": 4.7, "centre_eV": -2.4, "lower_mark_eV": -3.9, "upper_mark_eV": -1.0}}, "shares_within_0.3_eV_of_the_valence_band_top_percent": {"Am 5f": 65, "S 3p": 30, "Am 6d": 2, "Er 5d": 2, "the rest": 2}, "shares_within_0.3_eV_of_the_conduction_band_bottom_percent": {"Am 5f": 71, "S 3p": 24, "Er 5d": 2, "Am 6d": 1, "the rest": 2}, "shares_of_the_highest_filled_state_percent": {"Am 5f": 73, "S 3p": 25, "Am 6d": 1, "the rest": 1}, "shares_of_the_lowest_empty_state_percent": {"Am 5f": 64, "S 3p": 27, "Er 5d": 4, "Am 6d": 2, "the rest": 3}, "other_spins_edge_below_the_valence_band_top_eV": 0.17, "other_spins_edge_above_the_conduction_band_bottom_eV": 1.48, "top_and_bottom_have_opposite_spins": false}, "ground_state": {"method": "r²SCAN", "program": "our DFT code", "energy_above_hull_meV_per_atom": 10, "magnetic_order_without_4f_moments": "ferromagnetic", "kind_of_order_is_decided_in_this_method": false}, "notes_on_the_results": {"notes": ["Part of Er 5d lies far down, among the s bands, which pull its lower mark down to −12.0 eV, and can pull its centre too, which comes out at −3.84 eV, so neither is given as a value.", "Part of Am 6d lies far down, among the s bands, which pull its lower mark down to −12.2 eV, and can pull its centre too, which comes out at −4.74 eV, so neither is given as a value.", "Energies are from the valence-band top, and states are counted down to −12 eV, or −17 for Er 5d, Am 6d and S 3p. A shell may have gaps between its marks, so its centre is a mean and needn't be a level. Weight in a distant band can pull a mark far out, and the centre too.", "The remaining notes are on the crystal's structure and ground state.", "The magnetic order is undecided, since the lowest states are too close to rank with confidence."]}, "run_times": {"this_property": ["Our DFT code, r²SCAN single point with density of states (20 atoms, 72 k-points, 504-point k-mesh for the density of states, spin-polarised): 82 s on 16 vCPUs (AMD EPYC)."]}}